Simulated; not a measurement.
{"title": "On bare monoclinic HfO₂(-111), one Hf atom takes 3 dmae", "sort": "removal by an acid", "process": "A model of a step in thermal atomic layer etching. Materials and reagents are varied systematically, so this pair needn't be a known or workable etch.", "surface": "bare monoclinic HfO₂(-111). The reacting atom is one of the top Hf atoms, chosen for its low coordination. It starts with 6 O as neighbours.", "notation": "Each energy is that of its equation's right side less the left, so it's negative where energy is released. What isn't in square brackets is a gas. dmae is 2-dimethylaminoethoxide.", "series": [{"series": "On oxides, a metal atom takes 3 dmae", "what_changes": "the surface", "here": "bare monoclinic HfO₂(-111)"}, {"series": "On bare monoclinic HfO₂(-111), one Hf atom takes 3 of an anionic ligand", "what_changes": "the ligand", "here": "dmae"}, {"series": "On bare monoclinic HfO₂(-111), one Hf atom takes one dmae after another", "what_changes": "their number", "here": 3}], "method": {"slab": "The slab was cut from the bulk crystal, with 3 trilayers, of which the lowest is held. Its back is bare and relaxed. For this record DFT relaxed all but the 36 held atoms of the slab's 108 (Hf₃₆O₇₂), in a periodic cell of 11.87 by 12.09 Å at 114° (1.31 nm²) that is 27.5 Å high.", "dft": "Plane-wave PAW DFT in our DFT code, with a cutoff of 570 eV (around which the plane waves fade out), the Γ point alone, Gaussian smearing of 0.02 eV and a dipole correction. Each gas is one molecule in a box, at the same cutoff. Structures were converged on r²SCAN+rVV10's own forces, to 0.03 eV/Å unless a doubt says otherwise, by our optimiser, in which a learned potential only chooses the next point. Each energy is then a single point with a search for lower electronic states, magnetic ones included. The values in HSE06-D3(BJ), rev-vdW-DF2, RPBE and ωB97M-V are such single points on r²SCAN+rVV10's structures, and not those methods' own minima or saddles. RPBE has no dispersion term, so can put a state that dispersion binds, as it does a large adsorbed molecule, far too high. The values on a finer k-mesh are single points on the same structures.", "search": "Each changed surface was searched with the potential PET-MAD-S 1.6, learned from r²SCAN without spin, with D3(BJ) added, in 816 to 864 relaxations from random starts, short hot dynamics, ligands placed anew, hops of anions and hops of protons. Only forms in which every ligand is whole and bonded to the reacting atom, and no other metal atom has moved by over 1.6 Å, were counted. Those counts include a deeper search, from new starts and with more moves of anions, for the surface with 2 dmae on its Hf atom and 2 H on its O atoms and the surface with 3 dmae on its Hf atom and 3 H on its O atoms. More starts were then made from these states' forms and their relatives' (with other ligands, or more or fewer, on this slab or a like one), and most were first relaxed and ranked with a second learned potential. Such a start led DFT to the given form of [the surface with 2 dmae on its Hf atom and 2 H on its O atoms]. This record's counts and times leave out that ranking, and the starts that weren't kept. Molecules' shapes and spins were searched with the learned potential OrbMol-v2. DFT relaxed the lowest one or few of each, and its own lowest is given. A lower form may exist."}, "known_errors": ["This sort missed our check against whether acetylacetone etches oxide powders continuously, a little or not at all, which tests only an order. Over 9 cases, the energy of an atom's whole removal from one flat face in r²SCAN+rVV10 put 7 of 20 like pairs (35%) in the measured order, where the mark was 75% and chance gives 50%. So these energies alone don't tell which oxides an acid etches. No other acid was tested. Split afterwards, 4 of 6 pairs of one valence were right, but only 3 of the other 14. The likely reason is that these energies lack the entropy of the gas that is used up, and so favour a metal that takes more ligands.", "A search with twice the effort and another seed led DFT to a form of one of the changed surfaces over 0.1 eV lower in 11 of 46 repeated cases (by up to 1.33 eV). Those repeats were made without any deeper search. On halides, slabs with 1.5 to 2.1 times the atoms changed 12 cases' energies by 0.076 eV on average (2.1% of their mean size), and by at most 0.22. VASP, on the same structures and where it found the same total moments, changed 26 cases' energies by 0.035 eV on average (1.3% of their mean size), and by at most 0.18. A finer k-mesh changed 24 cases' energies by 0.007 eV on average (0.2% of their mean size), and by at most 0.08.", "With two or more ligands on the atom, one search alone can miss a far lower form. ", "Molecules and crystals passed our check of the changes between like cases, against measured or tabulated enthalpies, which include the vibrations that these energies lack. r²SCAN+rVV10's mean errors, with their shares of the enthalpies' mean size, were 0.17 eV (5%) for 19 sublimations of halides, 0.10 eV (9%) for 13 gaseous dimers and adducts, 0.31 eV (33%) for 9 gas reactions that each exchange two to four F for Cl (half of it from InF₃ alone) and 0.33 eV (35%) for 4 reactions that form gaseous acetylacetonates. In the first two groups its values mostly lie above the enthalpies. On r²SCAN+rVV10's structures the four shares were 4, 8, 50 and 52% in HSE06-D3(BJ); 11, 10, 39 and 46% in rev-vdW-DF2; 43, 42, 41 and 53% in RPBE; 4, 5, 35 and 24% in ωB97M-V.", "Energies are electronic ones, extrapolated to no smearing, with no zero-point, thermal or entropy terms and no spin–orbit coupling. They hold for this slab and coverage, and the slab's size wasn't varied for this case.", "These are differences between minima. No barrier was calculated, nor any decomposition of the ligands, and each gas is the one written molecule, though some would condense or form larger ones."], "doubts": ["Some of these results are doubtful; see the notes after them."], "values": [{"quantity": "energy to take up the last ligand from its acid", "definition": "[the surface with 2 dmae on its Hf atom and 2 H on its O atoms] + Hdmae → [the surface with 3 dmae on its Hf atom and 3 H on its O atoms]", "eV": {"r²SCAN+rVV10": -0.97, "HSE06-D3(BJ)": -0.85, "rev-vdW-DF2": -0.65, "ωB97M-V": -1.12, "r²SCAN+rVV10 on a finer k-mesh": -0.97}}], "notes": ["In the search for the surface with 2 dmae on its Hf atom and 2 H on its O atoms, the learned potential met a form 0.17 eV below the given one, in which a ligand was no longer bonded to the reacting atom, and which DFT didn't calculate. That form was passed over, so the state may be metastable.", "With 2 dmae, 1 of the surface's own O has changed site. That state's energy includes this, on which the methods can differ much.", "In the search for the surface with 3 dmae on its Hf atom and 3 H on its O atoms, the learned potential met a form 0.87 eV below its own lowest, in which a ligand was no longer bonded to the reacting atom, and which DFT didn't calculate. That form was passed over, so the state may be metastable.", "With 3 dmae, 2 of the surface's own O have changed site. That state's energy includes this, on which the methods can differ much."], "states": {"about": "All of these are r²SCAN+rVV10's, unless a key names another method. An atom's number is its place in the cell, and a bonded neighbour is any atom within about 1.3 times the sum of the covalent radii. A slab's gap and edges are those of the whole thin slab at its k-points, surface states and underside included, so they aren't the material's own. The dipole is the whole cell's, and is positive where its positive end is on top. Numbers differ from state to state. Positions are those of the reacting atom, its ligands and their bonded neighbours, or of the atoms around a vacancy, with the vacuum along +z.", "each": [{"state": "the starting surface", "formula": "Hf₃₆O₇₂", "bonded_neighbours_Å": {"Hf99": "O106 1.97, O75 1.99, O96 2.11, O78 2.24, O102 2.26, O105 2.26"}, "bonds_that_tie_it_to_the_surface_Å": {"Hf99": [1.97, 1.99, 2.11, 2.24, 2.26, 2.26]}, "bader_charges_e": {"Hf99": 2.69}, "gap_eV": {"r²SCAN+rVV10": 4.56, "HSE06-D3(BJ)": 5.67}, "band_edges_from_the_vacuum_eV": {"r²SCAN+rVV10": {"highest_filled": -6.86, "lowest_empty": -2.3}, "HSE06-D3(BJ)": {"highest_filled": -7.54, "lowest_empty": -1.87}}, "dipole_e_Å": 0.0, "positions_Å": "O75 -0.26 2.71 12.28; O78 -3.05 3.57 12.62; O96 0.09 5.15 13.83; Hf99 -1.19 3.47 13.87; O102 -2.40 1.60 14.22; O105 -2.34 5.36 14.33; O106 0.33 2.60 14.77"}, {"state": "the surface with 2 dmae on its Hf atom and 2 H on its O atoms", "formula": "Hf₃₆C₈H₂₂N₂O₇₄", "other_starts_relaxed_by_dft_lie_higher_by_eV": [0.23, 0.54, 0.55, 0.62, 0.62, 0.79], "bonded_neighbours_Å": {"Hf99": "O111 1.98, O96 2.07, O75 2.13, O78 2.17, O127 2.23, O105 2.26, O102 2.26", "H109": "O108 1.00", "H110": "O106 0.96"}, "bonds_that_tie_it_to_the_surface_Å": {"Hf99": [2.07, 2.13, 2.17, 2.26, 2.26]}, "ligands'_bonds_to_metal_atoms_Å": ["dmae: O111–Hf99 1.98, N114–Hf89 2.61", "dmae: O127–Hf82 2.11, O127–Hf99 2.23, N130–Hf88 2.51"], "rise_from_its_starting_place_Å": 0.1, "bader_charges_e": {"Hf99": 2.75, "O111": -1.26, "N114": -1.06, "O127": -1.26, "N130": -1.06, "sum over the ligands": -1.3}, "gap_eV": {"r²SCAN+rVV10": 4.51, "HSE06-D3(BJ)": 5.57}, "dipole_e_Å": 0.94}, {"state": "the surface with 3 dmae on its Hf atom and 3 H on its O atoms", "formula": "Hf₃₆C₁₂H₃₃N₃O₇₅", "other_starts_relaxed_by_dft_lie_higher_by_eV": [0.1, 0.19, 0.69, 0.73, 0.76], "bonded_neighbours_Å": {"Hf99": "O144 2.03, O106 2.03, O105 2.10, O75 2.12, O78 2.22, O109 2.26, O126 2.54", "H125": "O96 0.96", "H142": "O108 0.97", "H143": "O104 0.97"}, "bonds_that_tie_it_to_the_surface_Å": {"Hf99": [2.03, 2.1, 2.12, 2.22]}, "ligands'_bonds_to_metal_atoms_Å": ["dmae: O109–Hf82 2.13, O109–Hf99 2.26", "dmae: O126–Hf89 2.31, O126–Hf92 2.31, O126–Hf99 2.54, N129–Hf92 2.57", "dmae: O144–Hf99 2.03, N147–Hf93 2.62"], "rise_from_its_starting_place_Å": 0.15, "bader_charges_e": {"Hf99": 2.73, "O109": -1.25, "N112": -1.03, "O126": -1.26, "N129": -1.08, "O144": -1.24, "N147": -1.05, "sum over the ligands": -2.07}, "gap_eV": {"r²SCAN+rVV10": 4.15, "HSE06-D3(BJ)": 5.04}, "band_edges_from_the_vacuum_eV": {"r²SCAN+rVV10": {"highest_filled": -4.99, "lowest_empty": -0.83}, "HSE06-D3(BJ)": {"highest_filled": -5.66, "lowest_empty": -0.62}}, "dipole_e_Å": 1.11}, {"state": "Hdmae", "formula": "C₄H₁₁NO", "bonded_neighbours_Å": {"H1": "O2 0.97"}, "bader_charges_e": {"H1": 0.57, "O2": -1.14, "N5": -1.05}}]}, "notes_on_the_results": {"doubts": ["In the surface with 2 dmae on its Hf atom and 2 H on its O atoms the ligands come within 2.6 Å of their periodic images, so its energy is that of a crowded layer.", "In the surface with 3 dmae on its Hf atom and 3 H on its O atoms the ligands come within 2.3 Å of their periodic images, so its energy is that of a crowded layer."]}, "run_times": ["r²SCAN+rVV10 relaxation in our DFT code, with the learned potential PET-MAD choosing the steps, 16 runs (108 to 159 atoms): 40 to 273 s each on 16 vCPUs (AMD EPYC, AMD EPYC 9755, Intel Xeon).", "r²SCAN+rVV10 single point in our DFT code, with a search for lower electronic states, 19 runs (108 to 159 atoms): 88 to 956 s each on 16 vCPUs (AMD EPYC, AMD EPYC 9755, Intel Xeon).", "search for low forms with the learned potential PET-MAD and D3(BJ), 6 runs (111 to 159 atoms): 1,664 to 7,409 s each on 16 vCPUs (AMD EPYC, Intel Xeon).", "search for low forms with the learned potential PET-MAD and D3(BJ), 2 runs (108 to 111 atoms): 1,807 to 2,414 s each on 32 vCPUs (AMD EPYC).", "rev-vdW-DF2 single point in our DFT code, with a search for lower electronic states, 3 runs (108 to 159 atoms): 42 to 276 s each on 16 vCPUs (AMD EPYC, AMD EPYC 9755, Intel Xeon).", "RPBE single point in our DFT code, with a search for lower electronic states, 3 runs (108 to 159 atoms): 43 to 129 s each on 16 vCPUs (AMD EPYC, AMD EPYC 9755, Intel Xeon).", "HSE06-D3(BJ) single point in our DFT code, with a search for lower electronic states (108 atoms): 19 s on one H200.", "ωB97M-V single point in our DFT code, with a search for lower electronic states (108 atoms): 45 s on one H200.", "HSE06-D3(BJ) single point in our DFT code, with a search for lower electronic states, 2 runs (142 to 159 atoms): 23 to 24 s each on one H100.", "ωB97M-V single point in our DFT code, with a search for lower electronic states, 2 runs (142 to 159 atoms): 54 to 64 s each on one H100.", "search for a molecule's low forms with the learned potential OrbMol-v2 (17 atoms): 43 s on 8 vCPUs (AMD EPYC).", "r²SCAN+rVV10 relaxation of a molecule in our DFT code, with the learned potential OrbMol-v2 choosing the steps (17 atoms): 22 s on 16 vCPUs (AMD EPYC).", "r²SCAN+rVV10 single point of a molecule in our DFT code, with a search for lower electronic states, 2 runs (17 atoms): 51 to 111 s each on 8 vCPUs (AMD EPYC, Intel Xeon).", "rev-vdW-DF2 single point of a molecule in our DFT code, with a search for lower electronic states (17 atoms): 31 s on 8 vCPUs (AMD EPYC).", "RPBE single point of a molecule in our DFT code, with a search for lower electronic states (17 atoms): 18 s on 8 vCPUs (AMD EPYC).", "HSE06-D3(BJ) single point of a molecule in our DFT code, with a search for lower electronic states (17 atoms): 17 s on one H200.", "ωB97M-V single point of a molecule in our DFT code, with a search for lower electronic states (17 atoms): 19 s on one H200."]}